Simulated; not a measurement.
{"formula": "MgIn2IrO6", "space_group": "R3", "property": "Mössbauer parameters", "of": {"nucleus": "193Ir"}, "method": {"name": "r²SCAN", "program": "dft", "known_error": "These runs use the DFT code's usual PAW data, as the ground state did."}, "notes": ["The hyperfine field rests on the calculated magnetic order, leaves out its orbital and dipolar parts, which can be as large, and isn't given as a value. It has hardly been tested at this nucleus, and may be several times off.", "Spin–orbit coupling is left out, which can move the gradients at and beside In and Ir. In our tests it moved some heavy elements' by next to nothing, and Bi's in Bi₂Se₃ by over half.", "The gradients are those of the magnetic state, whose order, uneven filling of the orbitals or slight distortion can give a site a gradient or an asymmetry that the structure's symmetry forbids.", "The gradient at Ir depends on how its open d shell is filled, which spin–orbit coupling, left out here, can change. In our tests on four salts of Fe with nearly degenerate d orbitals, the splittings were mostly 1.6 to 3 times too large.", "The remaining notes are on the crystal's structure and ground state.", "The magnetic orders were compared without spin–orbit coupling, which is strong on Ir, and can change which is lowest.", "r²SCAN can choose the wrong magnetic order, or give one to a crystal that really has none."], "caution": "The crystal's structure or ground state is in some doubt; see the notes after the results.", "values": {"sites": {"Ir": {"isomer_shift_mm_per_s": -1.11, "quadrupole_splitting_mm_per_s": -4.86, "Vzz_1e21_V_per_m2": -31.3, "asymmetry": 0.22, "Vzz_axis": "towards a neighbouring O", "contact_hyperfine_field_T": null}}}, "structure": {"cell": {"a": 5.352, "c": 14.024}, "sites": [["Mg", "3a", 0, 0, 0], ["In", "3a", 0, 0, 0.2147], ["In", "3a", 0, 0, 0.7204], ["Ir", "3a", 0, 0, 0.5092], ["O", "9b", 0.0124, 0.3804, 0.7693], ["O", "9b", 0.0233, 0.7189, 0.6002]], "relaxed_in": "r²SCAN", "starting_structure": "a calculated one from the Alexandria database"}, "ground_state": {"method": "r²SCAN", "program": "dft", "energy_above_hull_meV_per_atom": 98, "magnetic_order": "antiferromagnetic"}, "notes_on_the_results": {"notes": ["The parameters are for atoms at rest. Velocities are for the γ ray of 73 keV. The splitting has the sign of eQVzz, for the ground level's tabulated quadrupole moment Q of +751 mb (Stone, IAEA, INDC(NDS)-0833, 2021).", "At Ir the calculation gives a contact hyperfine field of size 33.0 T.", "By Löwdin's projections in the DFT code, Ir's d orbitals hold 7.01 electrons, and dxy + dx²−y² − (dxz + dyz)/2 − dz² is −0.53, with z along the axis of Vzz. These counts move charge from anions to cations, so they compare only between sites with like neighbours, and to about 0.03 electron. A positive imbalance makes Vzz more positive, but uneven p orbitals, which aren't counted, often outweigh it.", "The isomer shift is against Ir metal, from the density at the nucleus by a straight line that is fitted to the measured shifts of 7 sites. So few sites make the known error itself unsure, and five of them are complex ions, which we calculated in salts of our own choice.", "The remaining notes are on the crystal's structure and ground state.", "A distortion to a lower symmetry strains the crystal by up to 1.0% and shifts atoms by up to 0.03 Å, which is averaged out in the structure that is given.", "Without a U, the gap in r²SCAN of a compound with moments on an open d shell can be several times too narrow.", "We don't give the band gap with spin–orbit coupling, which is in doubt."]}, "run_times": {"this_property": ["r²SCAN single point with electric field gradients (20 atoms, 168 k-points, spin-polarised): 62 s on 16 vCPUs (Intel Xeon).", "r²SCAN single point (20 atoms, 168 k-points, spin-polarised): 55 s on 16 vCPUs (AMD EPYC).", "Together these used 31 vCPU-minutes."]}}